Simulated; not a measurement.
{"material": "amorphous Si₂Ta₂O₉ on 4H-SiC", "family": "amorphous insulators on GaN and silicon carbide", "design": {"channel": "4H-SiC", "host": "Ta", "guest": "Si", "share": 0.5, "nitrogen": 0}, "what": "one periodic stack of amorphous Si₂Ta₂O₉ and 4H-SiC(0001), with two interfaces", "formula": "Ta16C120H24O84Si136", "method": "Quenched from the melt with the learned potential PET-MAD, and partly relaxed in r²SCAN with the channel's inner planes held. The barriers use this stack's line-up, HSE06 edges for the channel, and dielectric-dependent PBE0 edges for the vibrating glass. The channel is two mirrored halves, whose backs are capped with hydrogen and face each other across a gap.", "check_against_measurements": {"summary": "Barriers for holes were compared with 18 photoemission values from three groups, mostly of simple oxides on GaN. A change of insulator within one group's values was 0.63 eV off, against 1.03 eV for predicting no change, but among the metal oxides alone it was hardly better than predicting no change. Barriers for electrons failed the same check (1.6 eV off, no better than no change), and oxynitrides, the interface's own dipole and the other properties are unchecked.", "properties": {"barrier for holes": {"bar": "missed, with an error in a change of 0.63 eV, where 0.5 was allowed and predicting no change gives 1.03", "least_change_taken_as_resolved": "0.65 eV"}}, "failed": {"barrier for electrons": "an error in a change of 1.63 eV, against a bar of 0.50 and 1.60 for predicting no change"}}, "known_limit": "Against 12 measured cases on GaN and SiC, ten of this method's conduction edges were within about 0.8 eV, as often high as low. MgO's was about 3 eV too low, and that of an oxide of Al and Ti 1.5 eV too high. So a change in the barrier for electrons between insulators was no better than predicting none.", "caveats": ["By our own rule, a cell is partly crystallised if its cations' strongest Bragg peak is over half a perfect crystal's. Glassy ones have 0.15 to 0.4 of it, and some lie between.", "The hybrid's gaps of these glasses can miss those of real films by about 2 eV either way. Silica's is 9.9 eV against a measured 8.9 (Afanas'ev and Stesmans, 2000), and MgO's barriers on GaN are 2.3 eV for holes and 0.1 for electrons, against a measured 1.2 and 2.8 (Supardan and colleagues, 2019)."], "against_photoemission": "This very pair wasn't compared. In the check's SiO₂ on 4H-SiC, the insulator's conduction edge over the channel's valence edge is 0.13 eV above one group's measured value, and the barrier for holes is 0.88 eV above one group's measured value. This design may miss by another amount.", "quench_ps": 13.8, "partly_crystallised": false, "strongest_bragg_peak_of_the_cations": 0.266, "barriers_ev": {"electrons": 0.892, "holes": 2.727}, "r2scan_gap_at_one_k_point_ev": 2.019, "largest_force_left_ev_angstrom": 0.035, "structure_from_learned_potential": {"lattice_angstrom": [[9.228, 5.328, 0.0], [-9.228, 5.328, 0.0], [0.0, 0.0, 46.931]], "sites_fractional": [["Si", 0.9977, 0.5027, 0.5824], ["Si", 0.1701, 0.8418, 0.5841], ["Si", 0.9985, 0.005, 0.5837], ["Si", 0.1657, 0.3407, 0.5843], ["Si", 0.3293, 0.6674, 0.5847], ["Si", 0.3337, 0.1712, 0.5833], ["Si", 0.5022, 0.5122, 0.5848], ["Si", 0.6702, 0.8386, 0.5834], ["Si", 0.497, 0.0051, 0.5842], ["Si", 0.6686, 0.34, 0.5831], ["Si", 0.8356, 0.6693, 0.5824], ["Si", 0.832, 0.1689, 0.5825], ["C", 0.1658, 0.6714, 0.571], ["C", 0.3338, 0.0048, 0.5692], ["C", 0.1661, 0.172, 0.5715], ["C", 0.3329, 0.5043, 0.5705], ["C", 0.4996, 0.836, 0.5724], ["C", 0.5005, 0.3409, 0.5717], ["C", 0.6699, 0.673, 0.5702], ["C", 0.833, 0.0031, 0.5692], ["C", 0.6649, 0.1698, 0.5709], ["C", 0.8336, 0.5031, 0.5685], ["C", 0.0021, 0.8392, 0.5711], ["C", 0.9985, 0.3362, 0.5701], ["Si", 0.1666, 0.6677, 0.5304], ["Si", 0.3334, 0.0006, 0.5298], ["Si", 0.1665, 0.1676, 0.5306], ["Si", 0.3333, 0.5006, 0.5304], ["Si", 0.4997, 0.8335, 0.5308], ["Si", 0.5, 0.3349, 0.5307], ["Si", 0.6671, 0.6677, 0.5301], ["Si", 0.8331, 0.0, 0.5297], ["Si", 0.666, 0.1671, 0.5303], ["Si", 0.8333, 0.5002, 0.5294], ["Si", 0.0006, 0.8345, 0.5304], ["Si", 0.9998, 0.3338, 0.53], ["C", 0.1667, 0.5, 0.517], ["C", 0.3333, 0.8333, 0.517], ["C", 0.1667, 1.0, 0.517], ["C", 0.3333, 0.3333, 0.517], ["C", 0.5, 0.6667, 0.517], ["C", 0.5, 0.1667, 0.517], ["C", 0.6667, 0.5, 0.517], ["C", 0.8333, 0.8333, 0.517], ["C", 0.6667, 1.0, 0.517], ["C", 0.8333, 0.3333, 0.517], ["C", 0.0, 0.6667, 0.517], ["C", 0.0, 0.1667, 0.517], ["Si", 0.1667, 0.5, 0.4766], ["Si", 0.3333, 0.8333, 0.4766], ["Si", 0.1667, 1.0, 0.4766], ["Si", 0.3333, 0.3333, 0.4766], ["Si", 0.5, 0.6667, 0.4766], ["Si", 0.5, 0.1667, 0.4766], ["Si", 0.6667, 0.5, 0.4766], ["Si", 0.8333, 0.8333, 0.4766], ["Si", 0.6667, 1.0, 0.4766], ["Si", 0.8333, 0.3333, 0.4766], ["Si", 0.0, 0.6667, 0.4766], ["Si", 0.0, 0.1667, 0.4766], ["C", 0.1667, 0.6667, 0.4632], ["C", 0.3333, 0.0, 0.4632], ["C", 0.1667, 0.1667, 0.4632], ["C", 0.3333, 0.5, 0.4632], ["C", 0.5, 0.8333, 0.4632], ["C", 0.5, 0.3333, 0.4632], ["C", 0.6667, 0.6667, 0.4632], ["C", 0.8333, 0.0, 0.4632], ["C", 0.6667, 0.1667, 0.4632], ["C", 0.8333, 0.5, 0.4632], ["C", 0.0, 0.8333, 0.4632], ["C", 0.0, 0.3333, 0.4632], ["Si", 0.1667, 0.6667, 0.423], ["Si", 0.3333, 0.0, 0.423], ["Si", 0.1667, 0.1667, 0.423], ["Si", 0.3333, 0.5, 0.423], ["Si", 0.5, 0.8333, 0.423], ["Si", 0.5, 0.3333, 0.423], ["Si", 0.6667, 0.6667, 0.423], ["Si", 0.8333, 0.0, 0.423], ["Si", 0.6667, 0.1667, 0.423], ["Si", 0.8333, 0.5, 0.423], ["Si", 0.0, 0.8333, 0.423], ["Si", 0.0, 0.3333, 0.423], ["C", 1.0, 0.5, 0.4097], ["C", 0.1667, 0.8333, 0.4097], ["C", 0.0, 0.0, 0.4097], ["C", 0.1667, 0.3333, 0.4097], ["C", 0.3333, 0.6667, 0.4097], ["C", 0.3333, 0.1667, 0.4097], ["C", 0.5, 0.5, 0.4097], ["C", 0.6667, 0.8333, 0.4097], ["C", 0.5, 1.0, 0.4097], ["C", 0.6667, 0.3333, 0.4097], ["C", 0.8333, 0.6667, 0.4097], ["C", 0.8333, 0.1667, 0.4097], ["Si", 1.0, 0.5, 0.3693], ["Si", 0.1667, 0.8333, 0.3693], ["Si", 0.0, 0.0, 0.3693], ["Si", 0.1667, 0.3333, 0.3693], ["Si", 0.3333, 0.6667, 0.3693], ["Si", 0.3333, 0.1667, 0.3693], ["Si", 0.5, 0.5, 0.3693], ["Si", 0.6667, 0.8333, 0.3693], ["Si", 0.5, 1.0, 0.3693], ["Si", 0.6667, 0.3333, 0.3693], ["Si", 0.8333, 0.6667, 0.3693], ["Si", 0.8333, 0.1667, 0.3693], ["C", 0.1667, 0.6667, 0.3559], ["C", 0.3333, 0.0, 0.3559], ["C", 0.1667, 0.1667, 0.3559], ["C", 0.3333, 0.5, 0.3559], ["C", 0.5, 0.8333, 0.3559], ["C", 0.5, 0.3333, 0.3559], ["C", 0.6667, 0.6667, 0.3559], ["C", 0.8333, 0.0, 0.3559], ["C", 0.6667, 0.1667, 0.3559], ["C", 0.8333, 0.5, 0.3559], ["C", 0.0, 0.8333, 0.3559], ["C", 0.0, 0.3333, 0.3559], ["H", 0.1667, 0.6667, 0.3331], ["H", 0.3333, 0.0, 0.3331], ["H", 0.1667, 0.1667, 0.3331], ["H", 0.3333, 0.5, 0.3331], ["H", 0.5, 0.8333, 0.3331], ["H", 0.5, 0.3333, 0.3331], ["H", 0.6667, 0.6667, 0.3331], ["H", 0.8333, 0.0, 0.3331], ["H", 0.6667, 0.1667, 0.3331], ["H", 0.8333, 0.5, 0.3331], ["H", 0.0, 0.8333, 0.3331], ["H", 0.0, 0.3333, 0.3331], ["Si", 0.9966, 0.4956, 0.997], ["Si", 0.1697, 0.8343, 0.0022], ["Si", 0.9984, 0.0017, 0.0012], ["Si", 0.1682, 0.336, 0.9997], ["Si", 0.3334, 0.6647, 0.0004], ["Si", 0.333, 0.1666, 0.0002], ["Si", 0.498, 0.4987, 0.9997], ["Si", 0.6648, 0.8348, 0.0005], ["Si", 0.4951, 0.0005, 0.9991], ["Si", 0.6625, 0.3356, 0.9984], ["Si", 0.8421, 0.6763, 0.9976], ["Si", 0.8294, 0.1632, 0.9997], ["C", 0.1633, 0.6618, 0.0127], ["C", 0.3335, 0.0023, 0.0147], ["C", 0.1663, 0.1681, 0.0129], ["C", 0.3343, 0.5001, 0.0143], ["C", 0.4981, 0.8349, 0.0132], ["C", 0.4984, 0.3339, 0.0136], ["C", 0.6687, 0.6671, 0.0116], ["C", 0.8318, 0.0, 0.0144], ["C", 0.6644, 0.1686, 0.0121], ["C", 0.8337, 0.503, 0.0108], ["C", 0.0021, 0.8365, 0.014], ["C", 0.9978, 0.3323, 0.0122], ["Si", 0.1655, 0.6647, 0.0533], ["Si", 0.3338, 0.0008, 0.0541], ["Si", 0.1668, 0.1671, 0.0535], ["Si", 0.3337, 0.4999, 0.0538], ["Si", 0.4996, 0.8338, 0.0534], ["Si", 0.4998, 0.3334, 0.0535], ["Si", 0.6673, 0.6665, 0.0529], ["Si", 0.833, 0.0002, 0.054], ["Si", 0.666, 0.1671, 0.0529], ["Si", 0.8336, 0.5008, 0.0524], ["Si", 0.9999, 0.8336, 0.0539], ["Si", 0.9996, 0.3336, 0.053], ["C", 0.1667, 0.5, 0.0669], ["C", 0.3333, 0.8333, 0.0669], ["C", 0.1667, 1.0, 0.0669], ["C", 0.3333, 0.3333, 0.0669], ["C", 0.5, 0.6667, 0.0669], ["C", 0.5, 0.1667, 0.0669], ["C", 0.6667, 0.5, 0.0669], ["C", 0.8333, 0.8333, 0.0669], ["C", 0.6667, 1.0, 0.0669], ["C", 0.8333, 0.3333, 0.0669], ["C", 0.0, 0.6667, 0.0669], ["C", 0.0, 0.1667, 0.0669], ["Si", 0.1667, 0.5, 0.1073], ["Si", 0.3333, 0.8333, 0.1073], ["Si", 0.1667, 1.0, 0.1073], ["Si", 0.3333, 0.3333, 0.1073], ["Si", 0.5, 0.6667, 0.1073], ["Si", 0.5, 0.1667, 0.1073], ["Si", 0.6667, 0.5, 0.1073], ["Si", 0.8333, 0.8333, 0.1073], ["Si", 0.6667, 1.0, 0.1073], ["Si", 0.8333, 0.3333, 0.1073], ["Si", 0.0, 0.6667, 0.1073], ["Si", 0.0, 0.1667, 0.1073], ["C", 0.1667, 0.6667, 0.1207], ["C", 0.3333, 0.0, 0.1207], ["C", 0.1667, 0.1667, 0.1207], ["C", 0.3333, 0.5, 0.1207], ["C", 0.5, 0.8333, 0.1207], ["C", 0.5, 0.3333, 0.1207], ["C", 0.6667, 0.6667, 0.1207], ["C", 0.8333, 0.0, 0.1207], ["C", 0.6667, 0.1667, 0.1207], ["C", 0.8333, 0.5, 0.1207], ["C", 0.0, 0.8333, 0.1207], ["C", 0.0, 0.3333, 0.1207], ["Si", 0.1667, 0.6667, 0.161], ["Si", 0.3333, 0.0, 0.161], ["Si", 0.1667, 0.1667, 0.161], ["Si", 0.3333, 0.5, 0.161], ["Si", 0.5, 0.8333, 0.161], ["Si", 0.5, 0.3333, 0.161], ["Si", 0.6667, 0.6667, 0.161], ["Si", 0.8333, 0.0, 0.161], ["Si", 0.6667, 0.1667, 0.161], ["Si", 0.8333, 0.5, 0.161], ["Si", 0.0, 0.8333, 0.161], ["Si", 0.0, 0.3333, 0.161], ["C", 1.0, 0.5, 0.1742], ["C", 0.1667, 0.8333, 0.1742], ["C", 0.0, 0.0, 0.1742], ["C", 0.1667, 0.3333, 0.1742], ["C", 0.3333, 0.6667, 0.1742], ["C", 0.3333, 0.1667, 0.1742], ["C", 0.5, 0.5, 0.1742], ["C", 0.6667, 0.8333, 0.1742], ["C", 0.5, 1.0, 0.1742], ["C", 0.6667, 0.3333, 0.1742], ["C", 0.8333, 0.6667, 0.1742], ["C", 0.8333, 0.1667, 0.1742], ["Si", 1.0, 0.5, 0.2146], ["Si", 0.1667, 0.8333, 0.2146], ["Si", 0.0, 0.0, 0.2146], ["Si", 0.1667, 0.3333, 0.2146], ["Si", 0.3333, 0.6667, 0.2146], ["Si", 0.3333, 0.1667, 0.2146], ["Si", 0.5, 0.5, 0.2146], ["Si", 0.6667, 0.8333, 0.2146], ["Si", 0.5, 1.0, 0.2146], ["Si", 0.6667, 0.3333, 0.2146], ["Si", 0.8333, 0.6667, 0.2146], ["Si", 0.8333, 0.1667, 0.2146], ["C", 0.1667, 0.6667, 0.228], ["C", 0.3333, 0.0, 0.228], ["C", 0.1667, 0.1667, 0.228], ["C", 0.3333, 0.5, 0.228], ["C", 0.5, 0.8333, 0.228], ["C", 0.5, 0.3333, 0.228], ["C", 0.6667, 0.6667, 0.228], ["C", 0.8333, 0.0, 0.228], ["C", 0.6667, 0.1667, 0.228], ["C", 0.8333, 0.5, 0.228], ["C", 0.0, 0.8333, 0.228], ["C", 0.0, 0.3333, 0.228], ["H", 0.1667, 0.6667, 0.2508], ["H", 0.3333, 0.0, 0.2508], ["H", 0.1667, 0.1667, 0.2508], ["H", 0.3333, 0.5, 0.2508], ["H", 0.5, 0.8333, 0.2508], ["H", 0.5, 0.3333, 0.2508], ["H", 0.6667, 0.6667, 0.2508], ["H", 0.8333, 0.0, 0.2508], ["H", 0.6667, 0.1667, 0.2508], ["H", 0.8333, 0.5, 0.2508], ["H", 0.0, 0.8333, 0.2508], ["H", 0.0, 0.3333, 0.2508], ["O", 0.8186, 0.4667, 0.8513], ["O", 0.3561, 0.5544, 0.8417], ["Si", 0.8359, 0.5067, 0.6306], ["Ta", 0.4957, 0.3269, 0.9364], ["Ta", 0.094, 0.8378, 0.7334], ["O", 0.2806, 0.2787, 0.8192], ["O", 0.6414, 0.3407, 0.9638], ["O", 0.5242, 0.2272, 0.7031], ["O", 0.3384, 0.0329, 0.6659], ["O", 0.4333, 0.1508, 0.9175], ["O", 0.6503, 0.4466, 0.9085], ["O", 0.4919, 0.7945, 0.8147], ["O", 0.6935, 0.4933, 0.7583], ["O", 0.8563, 0.7119, 0.8758], ["O", 0.1831, 0.8408, 0.9681], ["Ta", 0.8042, 0.1059, 0.8062], ["O", 0.1928, 0.869, 0.619], ["O", 0.8228, 0.3895, 0.7124], ["Ta", 0.9182, 0.217, 0.8785], ["O", 0.6031, 0.059, 0.8007], ["O", 0.8402, 0.0335, 0.6657], ["O", 0.5051, 0.283, 0.7918], ["O", 0.9452, 0.7352, 0.7039], ["Ta", 0.8251, 0.5364, 0.8892], ["Si", 0.8791, 0.9907, 0.742], ["O", 0.3329, 0.1544, 0.6179], ["O", 0.8282, 0.148, 0.6172], ["O", 0.2318, 0.4829, 0.7883], ["O", 0.6708, 0.6524, 0.6707], ["Si", 0.6569, 0.3387, 0.775], ["Si", 0.709, 0.9796, 0.6898], ["O", 0.7921, 0.3923, 0.7972], ["O", 0.0471, 0.783, 0.771], ["Si", 0.3348, 0.0148, 0.6323], ["O", 0.9823, 0.4774, 0.9616], ["O", 0.3615, 0.5503, 0.667], ["O", 0.8469, 0.8657, 0.9226], ["O", 0.8162, 0.1413, 0.9653], ["Si", 0.967, 0.8633, 0.9437], ["O", 0.0964, 0.3362, 0.6749], ["Ta", 0.3152, 0.5014, 0.9388], ["O", 0.8083, 0.9435, 0.817], ["Si", 0.3555, 0.1123, 0.6966], ["O", 0.2799, 0.9835, 0.7198], ["O", 0.6944, 0.3624, 0.6176], ["O", 0.8417, 0.6507, 0.6168], ["Ta", 0.6845, 0.6431, 0.7772], ["O", 0.2663, 0.2015, 0.696], ["Ta", 0.1907, 0.504, 0.6481], ["O", 0.8385, 0.5115, 0.6637], ["Ta", 0.3127, 0.9724, 0.939], ["O", 0.1587, 0.3607, 0.6186], ["O", 0.4822, 0.4823, 0.9644], ["Ta", 0.861, 0.8618, 0.8499], ["O", 0.6277, 0.9505, 0.9128], ["O", 0.9263, 0.0339, 0.8684], ["O", 0.3208, 0.8527, 0.7812], ["O", 0.5726, 0.854, 0.6723], ["Si", 0.4678, 0.8153, 0.9038], ["O", 0.9849, 0.9945, 0.9659], ["O", 0.471, 0.9971, 0.9647], ["O", 0.8404, 0.0714, 0.7678], ["Ta", 0.9646, 0.5713, 0.6973], ["Si", 0.4907, 0.7207, 0.845], ["O", 0.2311, 0.0491, 0.79], ["Si", 0.3198, 0.4608, 0.763], ["O", 0.6836, 0.1105, 0.7001], ["O", 0.3102, 0.6548, 0.6195], ["O", 0.4762, 0.0105, 0.6189], ["O", 0.982, 0.5003, 0.6178], ["Ta", 0.1926, 0.3892, 0.8252], ["O", 0.1513, 0.4878, 0.9192], ["O", 0.9861, 0.168, 0.7241], ["O", 0.7869, 0.1598, 0.8485], ["Si", 0.8634, 0.5334, 0.8192], ["O", 0.5152, 0.5532, 0.6183], ["O", 0.0353, 0.642, 0.8172], ["O", 0.984, 0.6175, 0.9152], ["O", 0.4584, 0.8062, 0.8695], ["O", 0.8788, 0.712, 0.9628], ["Si", 0.671, 0.2374, 0.7164], ["O", 0.6691, 0.8463, 0.9661], ["O", 0.3335, 0.9223, 0.83], ["O", 0.998, 0.2677, 0.81], ["Si", 0.4437, 0.9126, 0.8061], ["O", 0.788, 0.815, 0.7606], ["Si", 0.8398, 0.0163, 0.6322], ["O", 0.9766, 0.008, 0.6186], ["O", 0.6471, 0.7345, 0.8502], ["O", 0.7556, 0.9225, 0.7169], ["O", 0.0955, 0.3469, 0.8623], ["O", 0.3354, 0.6485, 0.9661], ["Ta", 0.157, 0.2877, 0.7076], ["O", 0.2599, 0.4563, 0.7307], ["O", 0.1178, 0.9259, 0.9261], ["O", 0.3445, 0.8519, 0.9145], ["Ta", 0.1615, 0.8528, 0.8062], ["O", 0.1825, 0.3508, 0.9654], ["O", 0.1092, 0.662, 0.7256], ["Ta", 0.7814, 0.9911, 0.9377], ["O", 0.6494, 0.2271, 0.751], ["O", 0.0184, 0.9672, 0.7362], ["Si", 0.0025, 0.4824, 0.9273], ["O", 0.49, 0.5827, 0.7681], ["O", 0.6929, 0.8581, 0.6198], ["Si", 0.33, 0.2186, 0.7914], ["O", 0.3026, 0.2987, 0.7641], ["O", 0.113, 0.5962, 0.6699], ["O", 0.3407, 0.1644, 0.9649], ["O", 0.8845, 0.3684, 0.9018], ["O", 0.9233, 0.1515, 0.9154], ["O", 0.0264, 0.8849, 0.8302], ["Ta", 0.5518, 0.6834, 0.652], ["O", 0.7738, 0.6219, 0.8111], ["O", 0.3617, 0.3718, 0.9188], ["O", 0.4472, 0.6644, 0.9154]]}, "structure_after_r2scan": {"lattice_angstrom": [[9.228, 5.328, 0.0], [-9.228, 5.328, 0.0], [0.0, 0.0, 46.931]], "sites_fractional": [["Si", 0.9976, 0.5008, 0.5826], ["Si", 0.17, 0.8396, 0.5843], ["Si", 0.999, 0.003, 0.5838], ["Si", 0.1659, 0.3381, 0.5844], ["Si", 0.3298, 0.6655, 0.5851], ["Si", 0.3341, 0.1691, 0.5837], ["Si", 0.5021, 0.5089, 0.5847], ["Si", 0.6699, 0.8362, 0.5834], ["Si", 0.4976, 0.0032, 0.5843], ["Si", 0.6684, 0.3379, 0.5834], ["Si", 0.8355, 0.6675, 0.5828], ["Si", 0.8319, 0.1669, 0.5829], ["C", 0.1662, 0.6696, 0.5714], ["C", 0.3339, 0.003, 0.5693], ["C", 0.1667, 0.1701, 0.5717], ["C", 0.3331, 0.5024, 0.5707], ["C", 0.4997, 0.8344, 0.5725], ["C", 0.5004, 0.3384, 0.5718], ["C", 0.67, 0.671, 0.5704], ["C", 0.833, 0.0014, 0.5694], ["C", 0.6655, 0.1684, 0.5711], ["C", 0.8336, 0.5016, 0.5687], ["C", 0.0019, 0.8372, 0.5713], ["C", 0.9985, 0.3344, 0.5704], ["Si", 0.1667, 0.6673, 0.5306], ["Si", 0.3334, 0.0003, 0.5299], ["Si", 0.1667, 0.1673, 0.5307], ["Si", 0.3332, 0.5003, 0.5305], ["Si", 0.4997, 0.8332, 0.5309], ["Si", 0.4999, 0.3344, 0.5308], ["Si", 0.6672, 0.6674, 0.5302], ["Si", 0.8331, 0.9998, 0.5298], ["Si", 0.6662, 0.1669, 0.5304], ["Si", 0.8333, 0.5, 0.5295], ["Si", 0.0006, 0.8341, 0.5305], ["Si", 0.9997, 0.3334, 0.5302], ["C", 0.1667, 0.5, 0.517], ["C", 0.3333, 0.8333, 0.517], ["C", 0.1667, 1.0, 0.517], ["C", 0.3333, 0.3333, 0.517], ["C", 0.5, 0.6667, 0.517], ["C", 0.5, 0.1667, 0.517], ["C", 0.6667, 0.5, 0.517], ["C", 0.8333, 0.8333, 0.517], ["C", 0.6667, 1.0, 0.517], ["C", 0.8333, 0.3333, 0.517], ["C", 0.0, 0.6667, 0.517], ["C", 0.0, 0.1667, 0.517], ["Si", 0.1667, 0.5, 0.4766], ["Si", 0.3333, 0.8333, 0.4766], ["Si", 0.1667, 1.0, 0.4766], ["Si", 0.3333, 0.3333, 0.4766], ["Si", 0.5, 0.6667, 0.4766], ["Si", 0.5, 0.1667, 0.4766], ["Si", 0.6667, 0.5, 0.4766], ["Si", 0.8333, 0.8333, 0.4766], ["Si", 0.6667, 1.0, 0.4766], ["Si", 0.8333, 0.3333, 0.4766], ["Si", 0.0, 0.6667, 0.4766], ["Si", 0.0, 0.1667, 0.4766], ["C", 0.1667, 0.6667, 0.4632], ["C", 0.3333, 0.0, 0.4632], ["C", 0.1667, 0.1667, 0.4632], ["C", 0.3333, 0.5, 0.4632], ["C", 0.5, 0.8333, 0.4632], ["C", 0.5, 0.3333, 0.4632], ["C", 0.6667, 0.6667, 0.4632], ["C", 0.8333, 0.0, 0.4632], ["C", 0.6667, 0.1667, 0.4632], ["C", 0.8333, 0.5, 0.4632], ["C", 0.0, 0.8333, 0.4632], ["C", 0.0, 0.3333, 0.4632], ["Si", 0.1667, 0.6667, 0.423], ["Si", 0.3333, 0.0, 0.423], ["Si", 0.1667, 0.1667, 0.423], ["Si", 0.3333, 0.5, 0.423], ["Si", 0.5, 0.8333, 0.423], ["Si", 0.5, 0.3333, 0.423], ["Si", 0.6667, 0.6667, 0.423], ["Si", 0.8333, 0.0, 0.423], ["Si", 0.6667, 0.1667, 0.423], ["Si", 0.8333, 0.5, 0.423], ["Si", 0.0, 0.8333, 0.423], ["Si", 0.0, 0.3333, 0.423], ["C", 1.0, 0.5, 0.4097], ["C", 0.1667, 0.8333, 0.4097], ["C", 0.0, 0.0, 0.4097], ["C", 0.1667, 0.3333, 0.4097], ["C", 0.3333, 0.6667, 0.4097], ["C", 0.3333, 0.1667, 0.4097], ["C", 0.5, 0.5, 0.4097], ["C", 0.6667, 0.8333, 0.4097], ["C", 0.5, 1.0, 0.4097], ["C", 0.6667, 0.3333, 0.4097], ["C", 0.8333, 0.6667, 0.4097], ["C", 0.8333, 0.1667, 0.4097], ["Si", 1.0, 0.5, 0.3693], ["Si", 0.1667, 0.8333, 0.3693], ["Si", 0.0, 0.0, 0.3693], ["Si", 0.1667, 0.3333, 0.3693], ["Si", 0.3333, 0.6667, 0.3693], ["Si", 0.3333, 0.1667, 0.3693], ["Si", 0.5, 0.5, 0.3693], ["Si", 0.6667, 0.8333, 0.3693], ["Si", 0.5, 1.0, 0.3693], ["Si", 0.6667, 0.3333, 0.3693], ["Si", 0.8333, 0.6667, 0.3693], ["Si", 0.8333, 0.1667, 0.3693], ["C", 0.1667, 0.6667, 0.3559], ["C", 0.3333, 0.0, 0.3559], ["C", 0.1667, 0.1667, 0.3559], ["C", 0.3333, 0.5, 0.3559], ["C", 0.5, 0.8333, 0.3559], ["C", 0.5, 0.3333, 0.3559], ["C", 0.6667, 0.6667, 0.3559], ["C", 0.8333, 0.0, 0.3559], ["C", 0.6667, 0.1667, 0.3559], ["C", 0.8333, 0.5, 0.3559], ["C", 0.0, 0.8333, 0.3559], ["C", 0.0, 0.3333, 0.3559], ["H", 0.1667, 0.6667, 0.3331], ["H", 0.3333, 0.0, 0.3331], ["H", 0.1667, 0.1667, 0.3331], ["H", 0.3333, 0.5, 0.3331], ["H", 0.5, 0.8333, 0.3331], ["H", 0.5, 0.3333, 0.3331], ["H", 0.6667, 0.6667, 0.3331], ["H", 0.8333, 0.0, 0.3331], ["H", 0.6667, 0.1667, 0.3331], ["H", 0.8333, 0.5, 0.3331], ["H", 0.0, 0.8333, 0.3331], ["H", 0.0, 0.3333, 0.3331], ["Si", 0.9962, 0.4915, 0.9976], ["Si", 0.1695, 0.8309, 0.0025], ["Si", 0.9982, 0.9973, 0.0015], ["Si", 0.1679, 0.3327, 0.0001], ["Si", 0.3333, 0.6613, 0.0007], ["Si", 0.3325, 0.1629, 0.0004], ["Si", 0.4977, 0.4952, 0.0001], ["Si", 0.6643, 0.8309, 0.001], ["Si", 0.4946, 0.9966, 0.9996], ["Si", 0.6622, 0.3321, 0.9989], ["Si", 0.8419, 0.6717, 0.9983], ["Si", 0.8297, 0.1594, 0.9997], ["C", 0.1631, 0.6587, 0.0128], ["C", 0.3333, 0.9993, 0.0149], ["C", 0.1658, 0.1647, 0.0129], ["C", 0.3341, 0.4971, 0.0145], ["C", 0.4978, 0.8316, 0.0134], ["C", 0.498, 0.3305, 0.0138], ["C", 0.6684, 0.6638, 0.0118], ["C", 0.8319, 0.9967, 0.0144], ["C", 0.6647, 0.1653, 0.012], ["C", 0.8334, 0.4992, 0.0111], ["C", 0.0022, 0.8333, 0.0143], ["C", 0.9975, 0.3287, 0.0124], ["Si", 0.1654, 0.6641, 0.0533], ["Si", 0.3337, 0.0004, 0.0542], ["Si", 0.1667, 0.1664, 0.0535], ["Si", 0.3336, 0.4994, 0.0539], ["Si", 0.4994, 0.8332, 0.0536], ["Si", 0.4995, 0.3327, 0.0536], ["Si", 0.6672, 0.6658, 0.053], ["Si", 0.8331, 0.9996, 0.054], ["Si", 0.666, 0.1664, 0.0529], ["Si", 0.8335, 0.5, 0.0526], ["Si", 1.0, 0.8332, 0.054], ["Si", 0.9995, 0.3327, 0.053], ["C", 0.1667, 0.5, 0.0669], ["C", 0.3333, 0.8333, 0.0669], ["C", 0.1667, 1.0, 0.0669], ["C", 0.3333, 0.3333, 0.0669], ["C", 0.5, 0.6667, 0.0669], ["C", 0.5, 0.1667, 0.0669], ["C", 0.6667, 0.5, 0.0669], ["C", 0.8333, 0.8333, 0.0669], ["C", 0.6667, 1.0, 0.0669], ["C", 0.8333, 0.3333, 0.0669], ["C", 0.0, 0.6667, 0.0669], ["C", 0.0, 0.1667, 0.0669], ["Si", 0.1667, 0.5, 0.1073], ["Si", 0.3333, 0.8333, 0.1073], ["Si", 0.1667, 1.0, 0.1073], ["Si", 0.3333, 0.3333, 0.1073], ["Si", 0.5, 0.6667, 0.1073], ["Si", 0.5, 0.1667, 0.1073], ["Si", 0.6667, 0.5, 0.1073], ["Si", 0.8333, 0.8333, 0.1073], ["Si", 0.6667, 1.0, 0.1073], ["Si", 0.8333, 0.3333, 0.1073], ["Si", 0.0, 0.6667, 0.1073], ["Si", 0.0, 0.1667, 0.1073], ["C", 0.1667, 0.6667, 0.1207], ["C", 0.3333, 0.0, 0.1207], ["C", 0.1667, 0.1667, 0.1207], ["C", 0.3333, 0.5, 0.1207], ["C", 0.5, 0.8333, 0.1207], ["C", 0.5, 0.3333, 0.1207], ["C", 0.6667, 0.6667, 0.1207], ["C", 0.8333, 0.0, 0.1207], ["C", 0.6667, 0.1667, 0.1207], ["C", 0.8333, 0.5, 0.1207], ["C", 0.0, 0.8333, 0.1207], ["C", 0.0, 0.3333, 0.1207], ["Si", 0.1667, 0.6667, 0.161], ["Si", 0.3333, 0.0, 0.161], ["Si", 0.1667, 0.1667, 0.161], ["Si", 0.3333, 0.5, 0.161], ["Si", 0.5, 0.8333, 0.161], ["Si", 0.5, 0.3333, 0.161], ["Si", 0.6667, 0.6667, 0.161], ["Si", 0.8333, 0.0, 0.161], ["Si", 0.6667, 0.1667, 0.161], ["Si", 0.8333, 0.5, 0.161], ["Si", 0.0, 0.8333, 0.161], ["Si", 0.0, 0.3333, 0.161], ["C", 1.0, 0.5, 0.1742], ["C", 0.1667, 0.8333, 0.1742], ["C", 0.0, 0.0, 0.1742], ["C", 0.1667, 0.3333, 0.1742], ["C", 0.3333, 0.6667, 0.1742], ["C", 0.3333, 0.1667, 0.1742], ["C", 0.5, 0.5, 0.1742], ["C", 0.6667, 0.8333, 0.1742], ["C", 0.5, 1.0, 0.1742], ["C", 0.6667, 0.3333, 0.1742], ["C", 0.8333, 0.6667, 0.1742], ["C", 0.8333, 0.1667, 0.1742], ["Si", 1.0, 0.5, 0.2146], ["Si", 0.1667, 0.8333, 0.2146], ["Si", 0.0, 0.0, 0.2146], ["Si", 0.1667, 0.3333, 0.2146], ["Si", 0.3333, 0.6667, 0.2146], ["Si", 0.3333, 0.1667, 0.2146], ["Si", 0.5, 0.5, 0.2146], ["Si", 0.6667, 0.8333, 0.2146], ["Si", 0.5, 1.0, 0.2146], ["Si", 0.6667, 0.3333, 0.2146], ["Si", 0.8333, 0.6667, 0.2146], ["Si", 0.8333, 0.1667, 0.2146], ["C", 0.1667, 0.6667, 0.228], ["C", 0.3333, 0.0, 0.228], ["C", 0.1667, 0.1667, 0.228], ["C", 0.3333, 0.5, 0.228], ["C", 0.5, 0.8333, 0.228], ["C", 0.5, 0.3333, 0.228], ["C", 0.6667, 0.6667, 0.228], ["C", 0.8333, 0.0, 0.228], ["C", 0.6667, 0.1667, 0.228], ["C", 0.8333, 0.5, 0.228], ["C", 0.0, 0.8333, 0.228], ["C", 0.0, 0.3333, 0.228], ["H", 0.1667, 0.6667, 0.2508], ["H", 0.3333, 0.0, 0.2508], ["H", 0.1667, 0.1667, 0.2508], ["H", 0.3333, 0.5, 0.2508], ["H", 0.5, 0.8333, 0.2508], ["H", 0.5, 0.3333, 0.2508], ["H", 0.6667, 0.6667, 0.2508], ["H", 0.8333, 0.0, 0.2508], ["H", 0.6667, 0.1667, 0.2508], ["H", 0.8333, 0.5, 0.2508], ["H", 0.0, 0.8333, 0.2508], ["H", 0.0, 0.3333, 0.2508], ["O", 0.8184, 0.4442, 0.8516], ["O", 0.3488, 0.5343, 0.844], ["Si", 0.8349, 0.5033, 0.6308], ["Ta", 0.4938, 0.3176, 0.937], ["Ta", 0.0994, 0.8248, 0.7343], ["O", 0.2884, 0.2635, 0.8201], ["O", 0.6409, 0.3355, 0.9643], ["O", 0.5276, 0.2156, 0.7034], ["O", 0.3395, 0.0237, 0.666], ["O", 0.4349, 0.1424, 0.9177], ["O", 0.6505, 0.4321, 0.909], ["O", 0.4838, 0.7677, 0.8146], ["O", 0.6965, 0.477, 0.7587], ["O", 0.8542, 0.693, 0.8761], ["O", 0.1835, 0.8366, 0.9684], ["Ta", 0.8024, 0.0857, 0.8069], ["O", 0.193, 0.8655, 0.6192], ["O", 0.8253, 0.3774, 0.7124], ["Ta", 0.9159, 0.1966, 0.8794], ["O", 0.5999, 0.0345, 0.8011], ["O", 0.8415, 0.0239, 0.6657], ["O", 0.5062, 0.2615, 0.7919], ["O", 0.9471, 0.7247, 0.7055], ["Ta", 0.8231, 0.5167, 0.8894], ["Si", 0.8829, 0.9768, 0.7422], ["O", 0.3344, 0.1514, 0.6184], ["O", 0.8269, 0.1432, 0.6177], ["O", 0.2326, 0.4617, 0.7894], ["O", 0.6683, 0.641, 0.6712], ["Si", 0.6583, 0.3215, 0.775], ["Si", 0.7118, 0.9672, 0.69], ["O", 0.7916, 0.3707, 0.7976], ["O", 0.0447, 0.7635, 0.7715], ["Si", 0.3358, 0.0107, 0.6322], ["O", 0.9813, 0.4674, 0.9622], ["O", 0.363, 0.5424, 0.6676], ["O", 0.8443, 0.8513, 0.9235], ["O", 0.8185, 0.1343, 0.9652], ["Si", 0.968, 0.8531, 0.9441], ["O", 0.0977, 0.331, 0.6755], ["Ta", 0.3186, 0.4968, 0.9393], ["O", 0.8022, 0.9205, 0.817], ["Si", 0.3584, 0.1019, 0.6968], ["O", 0.2845, 0.9738, 0.7202], ["O", 0.6929, 0.3597, 0.618], ["O", 0.8413, 0.6481, 0.6173], ["Ta", 0.6882, 0.6271, 0.7776], ["O", 0.2719, 0.1934, 0.6965], ["Ta", 0.1931, 0.4973, 0.6483], ["O", 0.8376, 0.5063, 0.664], ["Ta", 0.314, 0.9643, 0.9389], ["O", 0.1595, 0.3544, 0.6189], ["O", 0.482, 0.4767, 0.9648], ["Ta", 0.8546, 0.8376, 0.8501], ["O", 0.6332, 0.9464, 0.9125], ["O", 0.9135, 0.0052, 0.8694], ["O", 0.3175, 0.8325, 0.7809], ["O", 0.5733, 0.8427, 0.673], ["Si", 0.4735, 0.8094, 0.9037], ["O", 0.9839, 0.9852, 0.966], ["O", 0.4695, 0.9905, 0.965], ["O", 0.8425, 0.054, 0.7682], ["Ta", 0.9645, 0.5609, 0.6972], ["Si", 0.4864, 0.6996, 0.8454], ["O", 0.2309, 0.0301, 0.7913], ["Si", 0.3218, 0.4421, 0.764], ["O", 0.6875, 0.0973, 0.701], ["O", 0.3137, 0.6512, 0.6202], ["O", 0.4775, 0.0071, 0.6191], ["O", 0.9802, 0.4968, 0.6181], ["Ta", 0.1933, 0.3673, 0.8261], ["O", 0.1541, 0.4823, 0.9197], ["O", 0.9953, 0.1553, 0.7249], ["O", 0.7863, 0.1383, 0.8485], ["Si", 0.8614, 0.5111, 0.8197], ["O", 0.5148, 0.545, 0.6185], ["O", 0.0336, 0.6203, 0.8177], ["O", 0.9798, 0.6011, 0.9156], ["O", 0.4656, 0.7956, 0.8695], ["O", 0.8811, 0.7038, 0.9637], ["Si", 0.6743, 0.2249, 0.7163], ["O", 0.6682, 0.8404, 0.9665], ["O", 0.3296, 0.896, 0.83], ["O", 0.9994, 0.2448, 0.8111], ["Si", 0.4399, 0.8885, 0.8057], ["O", 0.7886, 0.7971, 0.7603], ["Si", 0.8396, 0.0112, 0.632], ["O", 0.9773, 0.0049, 0.6188], ["O", 0.6409, 0.7077, 0.8499], ["O", 0.7622, 0.9109, 0.7167], ["O", 0.0943, 0.3181, 0.8635], ["O", 0.3374, 0.6438, 0.9665], ["Ta", 0.1617, 0.2793, 0.7075], ["O", 0.2657, 0.4435, 0.7318], ["O", 0.1179, 0.9156, 0.926], ["O", 0.3493, 0.8446, 0.9145], ["Ta", 0.1577, 0.8315, 0.8071], ["O", 0.1836, 0.347, 0.9657], ["O", 0.1105, 0.6483, 0.7257], ["Ta", 0.7836, 0.981, 0.9384], ["O", 0.653, 0.2114, 0.7509], ["O", 0.0231, 0.9532, 0.738], ["Si", 0.002, 0.4689, 0.9279], ["O", 0.4918, 0.5615, 0.7703], ["O", 0.6928, 0.8528, 0.62], ["Si", 0.3315, 0.1996, 0.7919], ["O", 0.3038, 0.2798, 0.7648], ["O", 0.1137, 0.5886, 0.67], ["O", 0.3402, 0.1582, 0.965], ["O", 0.8851, 0.3508, 0.9025], ["O", 0.934, 0.139, 0.916], ["O", 0.0229, 0.8638, 0.8307], ["Ta", 0.5529, 0.6746, 0.6518], ["O", 0.773, 0.6007, 0.8118], ["O", 0.3628, 0.3653, 0.9191], ["O", 0.4538, 0.6604, 0.9162]]}, "definitions": "The barrier for holes is the channel's valence edge less the insulator's, and that for electrons is the insulator's conduction edge less the channel's. By our own rule, the glass's valence edge passes over one filled level for every 20 anions, which in oxides usually puts it 0.2 to 0.7 eV under the highest, and with nitrogen can put it further. Its conduction edge passes over up to as many empty levels that are spread over fewer than ten atoms.", "run_times": ["r²SCAN and HSE06 on the channel's crystal (8 atoms): 8 s on 16 vCPUs (Intel Xeon).", "melt, quench and vibrations of the glass with PET-MAD, 6 runs (104 atoms): 1,718 to 2,191 s each on 4 vCPUs (AMD EPYC).", "r²SCAN relaxation of the glass in the DFT code, 6 runs (104 atoms): 182 to 539 s each on 16 vCPUs (AMD EPYC, Intel Xeon).", "levels of the glass in the DFT code, once with HSE06 and twice with dielectric-dependent PBE0, 6 runs (104 atoms): 229 to 577 s each on 16 vCPUs (AMD EPYC, Intel Xeon).", "melt and quench of the insulator on the channel with PET-MAD, 10 runs (284 atoms): 776 to 1,643 s each on 16 vCPUs (AMD EPYC).", "r²SCAN relaxation of the stack in the DFT code, 10 runs (380 atoms): 164 to 353 s each on 16 vCPUs (AMD EPYC, Intel Xeon)."]}